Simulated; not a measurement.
{"formula": "Sb4As2Se3", "space_group": "C2/m", "property": "dielectric response", "method": {"name": "r²SCAN perturbation theory for the field, and r²SCAN+rVV10 finite displacements for the vibrations, at 0 K", "program": "dft", "known_error": "In our tests against measurements, in r²SCAN, electronic permittivities were typically 5% off (81 crystals)."}, "notes": ["HSE06, or a U, can also open a gap in a crystal that is really a metal, and an insulator's response then doesn't apply to it."], "caution": "The crystal's structure or ground state is in some doubt; see the notes after the results.", "values": {"static_permittivity": null, "electronic_permittivity": null, "ionic_permittivity": null, "refractive_index": null, "principal_refractive_indices": null, "birefringence": null, "reflectance_below_the_gap": null, "electronic_polarisability_Å3_per_formula_unit": null, "static_permittivity_tensor": null, "electronic_permittivity_tensor": null, "born_charges_e": null, "infrared_active_frequencies_cm-1": null, "permittivity_that_each_adds": null, "other_optical_frequencies_cm-1": null, "highest_polar_longitudinal_frequency_cm-1": null}, "structure": {"cell": {"a": 14.017, "b": 3.977, "c": 10.52, "beta": 121.88}, "sites": [["Sb", "4i", 0.184, 0, 0.32], ["Sb", "4i", 0.3969, 0, 0.1053], ["As", "4i", 0.4042, 0, 0.5988], ["Se", "2a", 0, 0, 0], ["Se", "4i", 0.1896, 0, 0.8053]], "relaxed_in": "r²SCAN+rVV10", "starting_structure": "a calculated one from the Alexandria database"}, "ground_state": {"method": "r²SCAN+rVV10", "program": "dft", "energy_above_hull_meV_per_atom": 76, "magnetic_order": "none"}, "notes_on_the_results": {"notes": ["No permittivity is given. In r²SCAN+rVV10 the crystal has no gap, so it screens a steady field completely.", "The crystal has no gap in r²SCAN+rVV10, and a separate run found one of 0.07 eV in HSE06. Band gap in HSE06, with spin–orbit coupling: none, or under 0.05 eV, against 0.07 eV without it.", "The remaining notes are on the crystal's structure and ground state.", "The crystal's relaxation moved far from the starting structure.", "The ground state's bands, in r²SCAN+rVV10, touch or overlap only slightly, and that functional can close a real gap."]}}